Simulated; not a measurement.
{"formula": "Y9In3N2", "space_group": "P-3m1", "property": "plasma frequency and Fermi velocity", "method": {"name": "r²SCAN", "program": "The DFT code and BoltzTraP2 26.3.1", "known_error": "In our tests on 28 metals, its plasma frequencies missed the measured ones by 13% in the median and were mostly too high, most of all in the magnets Fe and FeSn, at 1.7 and 2.6 times the measured."}, "notes": ["BoltzTraP2 interpolated the bands from 553 irreducible k-points. The sums over the Fermi surface are at 300 K, without spin–orbit coupling. The plasma frequency is Drude's, unscreened. All electrons are taken to have one mean free path λ, which isn't calculated. Correlations that make electrons heavier are left out.", "These are the figures of the magnetic order that is given, and can change much with that order."], "caution": "The crystal's structure or ground state is in some doubt; see the notes after the results.", "structure": {"cell": {"a": 6.844, "c": 8.401}, "sites": [["Y", "3e", 0.5, 0, 0], ["Y", "6i", 0.1703, 0.8297, 0.3287], ["In", "1a", 0, 0, 0], ["In", "2d", "1/3", "2/3", 0.6653], ["N", "2d", "1/3", "2/3", 0.1629]], "relaxed_in": "r²SCAN", "starting_structure": "a calculated one from the Alexandria database"}, "values": {"plasma_frequency_eV": 2.16, "rms_fermi_velocity_1e5_m_per_s": 2.62, "resistivity_times_mean_free_path_1e-16_ohm_m2": 29.9, "lowest_plasma_frequency_eV": 1.82, "highest_plasma_frequency_eV": 2.3, "resistivity_times_mean_free_path_along_best_axis_1e-16_ohm_m2": 26.4, "resistivity_times_mean_free_path_along_worst_axis_1e-16_ohm_m2": 40.3, "spin_polarisation_of_current_percent": 6}, "ground_state": {"method": "r²SCAN", "program": "dft", "energy_above_hull_meV_per_atom": 41, "magnetic_order": "ferromagnetic"}, "notes_on_the_results": {"notes": ["The plasma frequency is 2.30 eV in the ab plane and 1.82 along c, with a root mean square of 2.16.", "The resistivity times λ is 26.4 × 10⁻¹⁶ Ω m² in the ab plane and 40.3 along c, with a harmonic mean of 29.9.", "The mean plasma frequency is 1.57 eV for the majority spin and 1.48 eV for the minority spin, which add in squares. In these sums the two spins have 0.40 and 0.23 states per eV and atom, with root-mean-square velocities of 2.38 and 2.99 × 10⁵ m/s. With one relaxation time, the current's spin polarisation is 6%, in favour of the majority spin.", "The remaining notes are on the crystal's structure and ground state.", "DFT often gives a metal weak moments that the real one lacks, so this one's may not be real."]}, "run_times": {"this_property": ["r²SCAN single point with band energies, 7 runs (14 atoms, 288 k-points, spin-polarised): from 19 s (bands at 94 k-points) to 69 s (bands at 553 k-points) on 16 vCPUs (AMD EPYC), summing to 4.5 min.", "BoltzTraP2, band interpolation and Boltzmann transport, 4 runs (14 atoms, 15 bands): from 4 s (38 irreducible k-points) to 7 s (553 irreducible k-points) on 4 vCPUs (AMD EPYC), summing to 20 s.", "Together these used 74 vCPU-minutes."]}}